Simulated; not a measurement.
{"formula": "BaNd2FeS5", "space_group": "I4/mcm", "property": "effective masses", "method": {"name": "r²SCAN without spin–orbit coupling or phonons, as the bare bands' conductivity masses, averaged over each edge's carriers at 300 K", "program": "Our DFT code and BoltzTraP2 26.3.1", "known_error": "We have no test on magnets or on bands as narrow as its electrons' and holes', whose masses depend strongly on the functional, and whose real carriers often hop as small polarons."}, "notes": ["A carrier's mass is the harmonic mean over directions.", "The distance to the next band is the least at one k-point, among the states within 0.1 eV of the edge.", "The masses are averaged over magnetic domains.", "Real 4f levels, which are left out, can lie within the gap, and then take the place of a band edge.", "The moments are held in their order, which a real crystal may have lost at 300 K. Another order, even of nearly the same energy, can halve or double a heavy mass.", "The remaining notes are on the crystal's structure and ground state.", "Nd is calculated as trivalent, with its 4f electrons held in the core, so their moment and levels are left out. Its PAW file is pslibrary's, regenerated with an added f projector that was set by agreement with VASP.", "r²SCAN can choose the wrong magnetic order, or give one to a crystal that really has none."], "caution": "Some of these results are doubtful; see the notes after them.", "structure": {"cell": {"a": 7.89, "c": 13.5}, "sites": [["Ba", "4a", 0, 0, 0.25], ["Nd", "8h", 0.1619, 0.6619, 0], ["Fe", "4b", 0, 0.5, 0.25], ["S", "4c", 0, 0, 0], ["S", "16l", 0.1484, 0.6484, 0.3643]], "relaxed_in": "r²SCAN", "starting_structure": "a calculated one from the Materials Project"}, "values": {"electron_mass_mₑ": 4.3, "electron_masses_by_direction_mₑ": {"in the ab plane": 11, "along c": 1.9}, "electron_density_of_states_mass_mₑ": 6.4, "effective_density_of_conduction_states_at_300_K_per_cm3": 4.1e+20, "distance_to_the_next_conduction_band_of_its_spin_eV": 0.02, "hole_mass_mₑ": 3.7, "hole_masses_by_direction_mₑ": {"in the ab plane": 4.5, "along c": 2.8}, "hole_density_of_states_mass_mₑ": 3.9, "effective_density_of_valence_states_at_300_K_per_cm3": 1.9e+20, "distance_to_the_next_valence_band_of_its_spin_eV": 0.04}, "ground_state": {"method": "r²SCAN", "program": "our DFT code", "energy_above_hull_meV_per_atom": 17, "magnetic_order_without_4f_moments": "antiferromagnetic"}, "notes_on_the_results": {"notes": ["HSE06 puts a band edge in another valley, so the masses may differ from these.", "The gap of these bands, 0.22 eV, is well under HSE06's, 1.58, but HSE06 can overstate the gaps of such compounds, so either may be the nearer.", "The real crystal may be a metal, without these band edges.", "The magnetic cell is twice as large as the crystal's primitive cell. That folds the bands, so the next band can be the same one, brought from another wavevector.", "The remaining notes are on the crystal's structure and ground state.", "Calculated moments can open a gap as narrow as this crystal's in one that is really a metal, as r²SCAN's do in TaSe₂, though a real gap may also be wider."]}, "run_times": {"this_property": ["Our DFT code, r²SCAN single point with band energies, 6 runs (36 atoms, 128 k-points, spin-polarised): from 54 s (bands at 18 k-points) to 4.3 min (bands at 320 k-points) on 16 vCPUs (AMD EPYC), summing to 17 min.", "BoltzTraP2, band interpolation and Boltzmann transport (36 atoms, 10 bands, 376 irreducible k-points): 5 s on 4 vCPUs (Intel Xeon).", "Together these used 4.7 vCPU-hours."]}}